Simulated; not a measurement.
{"formula": "Pu(HF2)F2", "space_group": "Cmcm", "property": "orbital make-up of the electronic states", "method": {"name": "r²SCAN+U (U = 1 eV on Pu), with Löwdin's projections of the states", "program": "dft", "known_error": "We haven't tested it with a U on an f shell, and without a U another choice of orbitals often changes a share by 10 to 60% of itself, and typically moves a centre by 0.1 eV, or by 0.3 for an early metal's d and 0.7 for a metal's p."}, "notes": ["The DFT code projects the states on free atoms' orbitals, made orthogonal by Löwdin's method, and our own script averages over energy, so counts and shares are approximate.", "A shell's centre is the mean energy of the middle 80% of its filled states, over all its element's atoms, and its marks are the means around their 10% and 90% points. Its count includes its share of the bonds, so a formally empty shell has one too.", "What a shell has below the lowest energy that is counted, as in the 2s bands of N, O and F, is left out, so its count can be short.", "Energies are from the valence-band top, and states are counted down to −12 eV. A shell may have gaps between its marks, so its centre is a mean and needn't be a level. Weight in a distant band can pull a mark far out, and the centre too.", "The U lowers the filled states of the shell that it acts on and raises the empty ones, so these figures depend on its size.", "In reality the 5f states of Pu are much changed by spin–orbit coupling and by correlation, which are left out, so their figures are only a rough guide.", "The shares of the highest filled and the lowest empty state are means over any states that are degenerate with them. Those within 0.3 eV can differ, since a flatter band nearby can outweigh that state.", "The rest of the states lies in shells that aren't named, such as most elements' outer s, or in no orbital, as between the atoms. Most metals' empty p shells aren't projected on, so their neighbours' counts and shares take in part of that weight.", "The d shell of Pu is wide enough to take in part of the neighbours' states, so its weight in the filled states can be too high.", "The remaining notes are on the crystal's structure and ground state.", "r²SCAN+U can choose the wrong magnetic order, or give one to a crystal that really has none."], "caution": "The crystal's structure or ground state is in some doubt; see the notes after the results.", "structure": {"cell": {"a": 3.829, "b": 12.618, "c": 6.936}, "sites": [["Pu", "4c", 0, 0.219, 0.25], ["H", "4c", 0, 0.9496, 0.25], ["F", "4c", 0, 0.0366, 0.25], ["F", "4c", 0, 0.857, 0.25], ["F", "8f", 0, 0.3183, 0.5531]], "relaxed_in": "r²SCAN+U (U = 1 eV on Pu)", "starting_structure": "a calculated one from the Alexandria database"}, "values": {"filled_shells": {"Pu 6d": {"electrons_per_atom": 0.9, "centre_eV": -6.4, "lower_mark_eV": -7.6, "upper_mark_eV": -5.2}, "Pu 5f": {"electrons_per_atom": 5.1, "centre_eV": -0.95, "lower_mark_eV": -2.8, "upper_mark_eV": 0.0}, "H 1s": {"electrons_per_atom": 0.3, "centre_eV": -9.65, "lower_mark_eV": -9.8, "upper_mark_eV": -9.4}, "F 2p": {"electrons_per_atom": 5.5, "centre_eV": -5.62, "lower_mark_eV": -7.7, "upper_mark_eV": -4.7}}, "shares_within_0.3_eV_of_the_valence_band_top_percent": {"Pu 5f": 95, "F 2p": 3, "Pu 6d": 1, "the rest": 1}, "shares_within_0.3_eV_of_the_conduction_band_bottom_percent": {"Pu 5f": 95, "F 2p": 3, "Pu 6d": 1, "the rest": 1}, "shares_of_the_highest_filled_state_percent": {"Pu 5f": 94, "F 2p": 4, "Pu 6d": 1, "the rest": 1}, "shares_of_the_lowest_empty_state_percent": {"Pu 5f": 96, "F 2p": 3, "the rest": 1}}, "ground_state": {"method": "r²SCAN+U", "program": "dft", "energy_above_hull_meV_per_atom": 54, "magnetic_order": "antiferromagnetic"}, "notes_on_the_results": {"notes": ["The remaining notes are on the crystal's structure and ground state.", "The crystal's relaxation began in space group P2_1/m with 12 atoms in the primitive cell, and ended within 0.03 Å of the higher symmetry of space group Cmcm.", "The ground state's moments on plutonium are the spins alone, without the orbital moments that spin–orbit coupling brings. The real moments on plutonium, and their order, may be quite different, or they may vanish.", "The electrons with a U may settle in several states, and this is the lowest that a search found in this cell."]}, "run_times": {"this_property": ["r²SCAN+U single point with density of states (24 atoms, 4×4×4 k-mesh, 576-point k-mesh for the density of states, spin-polarised): 2.4 min on 16 vCPUs (Intel Xeon)."]}}